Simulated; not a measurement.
{"formula": "BeSiN2", "space_group": "Pna2_1", "property": "Bader charges", "method": {"name": "r²SCAN, with Bader's analysis of the density", "program": "our DFT code", "known_error": "In our tests on over 100 crystals, our DFT code's and VASP's mean charges of an element differed by 0.01 e in the median, and by about 0.3 e at most, in perchlorates, where our DFT code's match a calculation with all the electrons."}, "notes": ["A Bader charge is not an oxidation state: in a salt it's usually smaller, and in an alloy it also counts how the atoms share the space.", "Our own script averages the atoms' charges, and gives any maximum of the density on a bond between two like atoms of a non-metal or metalloid to those atoms.", "The remaining notes are on the crystal's structure and ground state.", "The gap in r²SCAN is typically 20 to 30% too narrow, by our tests."], "structure": {"cell": {"a": 4.971, "b": 5.741, "c": 4.673}, "sites": [["Be", "4a", 0.083, 0.1252, 0], ["Si", "4a", 0.0851, 0.625, -0.0003], ["N", "4a", 0.0847, 0.1281, 0.3795], ["N", "4a", 0.079, 0.6221, 0.374]], "relaxed_in": "r²SCAN", "starting_structure": "a measured one from the Crystallography Open Database"}, "values": {"mean_charges_e": {"Be": 1.73, "Si": 3.18, "N": -2.45}, "mean_basin_volumes_Å3": {"Be": 1.5, "Si": 3.1, "N": 14.4}}, "ground_state": {"method": "r²SCAN", "program": "our DFT code", "energy_above_hull_meV_per_atom": 0, "magnetic_order": "none"}, "run_times": {"this_property": ["Our DFT code, r²SCAN single point with Bader charges (16 atoms, 300 k-points): 39 s on 4 vCPUs (Intel Xeon)."]}}